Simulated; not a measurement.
{"molecule": "SiF2(OSiH3)", "what": "The cross section and rate for the ionisation of difluoro(siloxo)silicon by electrons, with its polarisability, in the gas", "formula": "H3F2OSi2", "ligands": {"OSiH3": "siloxo"}, "about": "Each species is calculated as one molecule in vacuum, in its lowest form found. Molecules are chosen to fill series, and some have never been made.", "series": ["The ions of Si(OSiH3)X2, in the gas", "The ions of SiF2X, in the gas", "The ions of SiFₙ(OSiH3), in the gas"], "method": {"structure": "The lowest form found of the neutral, a doublet, from starts that the learned potential OrbMol-v2 proposed. It was relaxed in ωB97X-D3(BJ), in PySCF.", "cross_section": "The binary-encounter-Bethe (BEB) model of Kim and Rudd (Phys. Rev. A 50, 3954), a formula with no fitted constant, on the binding and kinetic energies of Hartree–Fock orbitals from PySCF 2.15.1. Those are in def2-TZVP. The level with the largest share (96%) of the orbital that ωB97X-D3(BJ)'s ion lacks is moved to ωB97M-V's vertical ionisation energy, as is any that lies above that, and the others keep Hartree–Fock's energies, which are often too deep. The rates depend strongly on those levels, so they're rougher than the peak. It's the total over all the ions that a collision gives, but leaves out excitation followed by autoionisation. Orbitals of like energies are listed together. Atoms beyond Ne have that basis uncontracted, and SBKJC core potentials, after Huo and Kim (Chem. Phys. Lett. 319, 576). Ionisation from those cores is left out.", "on_G₀W₀'s_levels": "The same sum, on ωB97X-D3(BJ)'s orbitals in that basis, with their binding energies from PySCF's G₀W₀ (density-fitted, by analytic continuation), and with no level moved. Each estimates a band of the photoelectron spectrum, without spin–orbit coupling, though beyond about 20 eV a real band often breaks up into satellites. Levels that DFT puts deeper than 40 eV only keep DFT's energies, and are marked so. A level's make-up is Löwdin's, in the free atoms' orbitals. Each spin has levels of its own, which only roughly stand for the ion's multiplets.", "dipole_and_polarisability": "ωB97M-V without its VV10 term, in PySCF, with all electrons in x2c-TZVPPall and diffuse functions. The polarisability is the electronic part alone, from the dipole in small static fields."}, "checks_against_measurements": ["On 13 measured peak cross sections of main-group molecules (etchants, CO2 and halides of Si, Ga, Ge and Sn), BEB on Hartree–Fock's levels is off by a mean of 1.54 Å² (20.6%), and it misses the limits that were set beforehand (20% in values, 50% in their differences, and 85% of those with the right sign). Its mean signed error is -9.8%, and its largest is 3.71 Å². Its differences between related molecules are 38% off, and 10 of the 11 that are clearly not zero have the right sign. On those 13, BEB on G₀W₀'s levels is off by 22.7%, and misses the limits too. On 7 more (alcohols, oxides of nitrogen and C2H2), which are too few to judge, the two are off by 12.5% and 20.6%, or 16.1% and 19.5% with a rough value for SiMe4.", "The rates, and the cross sections away from the peak, aren't checked.", "On 240 measured photoelectron bands up to 20 eV, of 50 small closed-shell molecules with no metal (matched in order), G₀W₀ is off by a mean of 0.24 eV (1.6%) and at most 1.0 eV, which passes the limit of 3% that was set beforehand. On 58 measured first bands of closed shells, many with heavy atoms, G₀W₀ is off by a mean of 0.15 eV (1.3%) and at most 0.5 eV, which passes the limit of 3% that was set beforehand. Radicals' aren't checked.", "On 16 measured polarisabilities (of hydrides, halides, three metallocenes and OsO4), ωB97M-V is off by a mean of 0.31 Å³ (3.6%), which passes the limit of 6% that was set beforehand, as do its trends. It had no case like this one, so this counts as unchecked."], "vertical_ionisation_energy_eV": {"ωB97M-V": 9.47, "PBE0-D3(BJ)": 9.65, "r²SCAN-D4": 9.59, "B2GP-PLYP-D3(BJ)": 9.59, "CCSD(T)": 9.6}, "Hartree–Fock_orbitals_[binding_eV,kinetic_eV,electrons]": [[10.8, 31.8, 1, "moved to the ionisation energy"], [13.2, 24.5, 3], [13.3, 21.2, 1], [16.0, 50.1, 3], [16.3, 49.4, 1], [17.5, 45.5, 2], [17.8, 83.4, 3], [18.5, 77.3, 2], [18.8, 68.3, 2], [19.4, 74.9, 2], [20.0, 78.7, 1], [20.7, 56.9, 2], [22.4, 48.1, 2], [37.2, 71.7, 2], [43.6, 102.5, 4], [560.2, 794.3, 2], [715.7, 1013.4, 4]], "BEB_cross_section_Å²": {"10 eV": 0.0396, "12 eV": 0.195, "15 eV": 0.686, "20 eV": 2.11, "30 eV": 5.11, "50 eV": 7.88, "70 eV": 8.78, "100 eV": 8.93, "200 eV": 7.56, "500 eV": 4.69, "1000 eV": 2.91}, "its_peak": {"eV": 90, "Å²": 8.96}, "BEB_rate_coefficient_for_Maxwellian_electrons_m³_per_s": {"kT = 2 eV": {"value": 1.2e-16, "with_the_methods'_highest_and_lowest_ionisation_energies": [1.1e-16, 1.2e-16]}, "kT = 3 eV": {"value": 1.1e-15, "with_the_methods'_highest_and_lowest_ionisation_energies": [1e-15, 1.1e-15]}, "kT = 5 eV": {"value": 8.1e-15, "with_the_methods'_highest_and_lowest_ionisation_energies": [7.9e-15, 8.1e-15]}, "kT = 10 eV": {"value": 5e-14, "with_the_methods'_highest_and_lowest_ionisation_energies": [4.9e-14, 5e-14]}}, "on_G₀W₀'s_levels": {"G₀W₀_levels_[binding_eV,kinetic_eV,electrons,make-up]": [[9.9, 36.0, 1, "36% Si 3s, 32% Si 3p"], [12.6, 31.0, 3, "48% H 1s, 27% O 2p"], [12.8, 26.4, 1, "52% H 1s, 24% Si 3p"], [14.7, 48.0, 1, "53% O 2p"], [14.7, 54.5, 3, "45% O 2p, 25% F 2p"], [15.8, 81.2, 3, "87% F 2p"], [16.1, 69.0, 2, "63% F 2p, 22% O 2p"], [16.2, 76.7, 1, "80% F 2p"], [16.7, 70.6, 1, "80% F 2p"], [17.0, 50.2, 2, "40% F 2p"], [17.0, 65.6, 1, "71% F 2p"], [17.8, 78.2, 2, "86% F 2p"], [18.9, 57.6, 2, "58% F 2p"], [20.5, 39.3, 2, "44% O 2p, 28% Si 3s"], [31.7, 72.4, 2, "75% O 2s"], [37.6, 102.6, 4, "86% F 2s"], [523.7, 793.8, 2, "100% O 1s", "DFT's"], [674.0, 1012.9, 4, "100% F 1s", "DFT's"]], "BEB_cross_section_Å²": {"10 eV": 0.00557, "12 eV": 0.134, "15 eV": 0.718, "20 eV": 2.58, "30 eV": 5.9, "50 eV": 8.92, "70 eV": 9.87, "100 eV": 9.99, "200 eV": 8.42, "500 eV": 5.2, "1000 eV": 3.22}, "its_peak": {"eV": 88, "Å²": 10.0}, "BEB_rate_coefficient_for_Maxwellian_electrons_m³_per_s": {"kT = 2 eV": 1.2e-16, "kT = 3 eV": 1.2e-15, "kT = 5 eV": 9.3e-15, "kT = 10 eV": 5.7e-14}, "agreement": "Its first level, at 9.91 eV, is 5% above ωB97M-V's vertical ionisation energy. Its peak is 12% above that on Hartree–Fock's levels, and its rate at kT = 3 eV is 9% above theirs."}, "in_ωB97M-V": {"dipole_moment_D": 2.0, "mean_polarisability_Å³": 8.24}, "atoms_in_ωB97X-D3(BJ)_Å": "Si 0.000 0.000 0.000; F 0.197 -0.898 -1.300; F -1.534 0.445 0.025; Si 1.464 2.664 0.637; O 0.943 1.302 -0.140; H 0.502 3.761 0.394; H 1.562 2.393 2.091; H 2.793 3.014 0.093", "run_times": ["ωB97X-D3(BJ) relaxations of a neutral species, with its vibrations, and its single points in four functionals and with spin–orbit coupling, and its ions at that structure, its Hartree–Fock orbitals and its dipole in small fields, in PySCF (8 atoms): 686 s on 4 vCPUs (AMD EPYC).", "ωB97X-D3(BJ) single points of a neutral and its cation, with the neutral's Hartree–Fock orbitals and G0W0 levels, in PySCF (8 atoms): 62 s on 4 vCPUs (Intel Xeon)."]}